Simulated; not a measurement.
{"formula": "C22H22MnN8O6S2", "space_group": "P-1", "property": "band gap and magnetic moments under pressure", "method": {"name": "r²SCAN+rVV10, from cells of slightly less and more volume with the shape and atoms relaxed, at 0 K", "program": "dft", "known_error": "In our tests of r²SCAN on nine mostly stiff crystals without moments, the gap's dE/d ln V was on average 1.0 eV from the measured one and its dE/dP 7 meV per GPa, though a soft crystal's error per GPa can be many times that, and those tests say nothing of a magnet's slopes."}, "notes": ["Its molecules, chains or layers are only weakly bound to one another, so the modulus, and any slope per GPa, is rough.", "The remaining notes are on the crystal's structure and ground state.", "Without a U, the gap in r²SCAN+rVV10 of a compound with moments on an open d shell can be several times too narrow.", "r²SCAN+rVV10 can choose the wrong magnetic order, or give one to a crystal that really has none."], "caution": "The crystal's structure or ground state is in some doubt; see the notes after the results.", "values": {"gap_slope_with_pressure_meV_per_GPa": -204, "gap_slope_with_log_volume_eV": 2.34, "least_direct_gap_slope_with_log_volume_eV": 2.31, "log_moment_slope_with_log_volume": 0.0, "hydrostatic_bulk_modulus_GPa": 11.5}, "structure": {"cell": {"a": 7.876, "b": 9.708, "c": 9.922, "alpha": 59.76, "beta": 85.48, "gamma": 75.18}, "sites": [["Mn", "1a", 0, 0, 0], ["C", "2i", 0.1416, 0.9438, 0.7111], ["C", "2i", 0.1656, 0.1766, 0.674], ["C", "2i", 0.1808, 0.2572, 0.0122], ["C", "2i", 0.1902, 0.0276, 0.5611], ["C", "2i", 0.2466, 0.6105, 0.621], ["C", "2i", 0.2595, 0.5973, 0.4892], ["C", "2i", 0.3381, 0.0087, 0.1537], ["C", "2i", 0.3959, 0.555, 0.7208], ["C", "2i", 0.4166, 0.1093, 0.1717], ["C", "2i", 0.4233, 0.5293, 0.4493], ["C", "2i", 0.4438, 0.5154, 0.3123], ["O", "2i", 0.1426, 0.4781, 0.2667], ["O", "2i", 0.1801, 0.7563, 0.1386], ["O", "2i", 0.3293, 0.5699, 0.0463], ["N", "2i", 0.1264, 0.0381, 0.7804], ["N", "2i", 0.1905, 0.1023, 0.0536], ["N", "2i", 0.2054, 0.1748, 0.5401], ["N", "2i", 0.315, 0.2659, 0.0812], ["H", "2i", 0.0816, 0.3639, 0.9326], ["H", "2i", 0.1181, 0.8227, 0.7747], ["H", "2i", 0.1644, 0.2796, 0.6889], ["H", "2i", 0.1196, 0.6618, 0.6497], ["H", "2i", 0.1435, 0.6401, 0.4139], ["H", "2i", 0.2175, 0.2757, 0.436], ["H", "2i", 0.2141, 0.9971, 0.4696], ["H", "2i", 0.3351, 0.3718, 0.0685], ["H", "2i", 0.3778, 0.877, 0.2038], ["H", "2i", 0.3855, 0.5666, 0.8242], ["H", "2i", 0.466, 0.9145, 0.7633], ["S", "2i", 0.2606, 0.5852, 0.1802]], "relaxed_in": "r²SCAN+rVV10", "starting_structure": "a measured one from the Crystallography Open Database"}, "ground_state": {"method": "r²SCAN+rVV10", "program": "dft", "energy_above_hull_meV_per_atom": 211, "band_gap_eV": 1.21, "magnetic_order": "ferromagnetic", "kind_of_order_is_decided_in_this_method": false}, "notes_on_the_results": {"notes": ["With 2% less and more volume (steps of 0.02 in ln V), and the shape and atoms relaxed, in the same magnetic order, the pressure changes by +0.25 and −0.21 GPa, which is a bulk modulus of 11.5 GPa. Each 1% of volume changes a by 0.78%, b by 0.14% and c by 0.06%, and the angles too.", "The r²SCAN+rVV10 gap changes by −49 meV when squeezed and by +44 meV when stretched, so dE/d ln V is 2.34 eV and dE/dP is −203.9 meV per GPa.", "The least direct gap changes by −49 meV when squeezed and by +44 meV when stretched, so its dE/d ln V is 2.31 eV and its dE/dP is −201.3 meV per GPa.", "The integral of the spin density's size, which is 0.08 μB per atom, changes by +0.01% when squeezed and by 0.00% when stretched, so d ln m/d ln V is 0.00. The net moment doesn't change.", "The remaining notes are on the crystal's structure and ground state.", "The magnetic order is undecided, since the lowest states are too close to rank with confidence. The spins lie 7.9 Å or more apart and hardly couple, so they would be paramagnetic at all but the lowest temperatures."]}, "run_times": {"this_property": ["r²SCAN+rVV10 relaxation in a fixed cell, 9 runs (61 atoms, 72 k-points, spin-polarised): from 65 s (1 step) to 4.3 min (10 steps) on 16 vCPUs (AMD EPYC), summing to 28 min.", "r²SCAN+rVV10 single point with band energies, 3 runs (61 atoms, 72 k-points, bands at 67 k-points, spin-polarised): 82 to 87 s each on 16 vCPUs (AMD EPYC), summing to 4.2 min.", "Together these used 8.5 vCPU-hours."]}}